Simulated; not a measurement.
{"formula": "Na4Al3Si9O24Cl", "space_group": "P1", "property": "orbital make-up of the electronic states", "method": {"name": "r²SCAN, with Löwdin's projections of the states", "program": "our DFT code", "known_error": "In our tests on 61 crystals, our DFT code and VASP agreed within 0.05 eV on a centre and 1 point on a share nine times in ten, but another choice of orbitals often changes a share by 10 to 60% of itself, and typically moves a centre by 0.1 eV, or by 0.3 for an early metal's d and 0.7 for a metal's p."}, "notes": ["Our DFT code projects the states on free atoms' orbitals, made orthogonal by Löwdin's method, and our own script averages over energy, so counts and shares are approximate.", "A shell's centre is the mean energy of the middle 80% of its filled states, over all its element's atoms, and its marks are the means around their 10% and 90% points. Its count includes its share of the bonds, so a formally empty shell has one too.", "What a shell has below the lowest energy that is counted, as in the 2s bands of N, O and F, is left out, so its count can be short.", "Energies are from the valence-band top, and states are counted down to −12 eV. A shell may have gaps between its marks, so its centre is a mean and needn't be a level. Weight in a distant band can pull a mark far out, and the centre too.", "The shares of the highest filled and the lowest empty state are means over any states that are degenerate with them. Those within 0.3 eV can differ, since a flatter band nearby can outweigh that state.", "The remaining notes are on the crystal's structure and ground state.", "The gap in r²SCAN is typically 20 to 30% too narrow, by our tests."], "caution": "Some of these results are doubtful; see the notes after them.", "values": {"filled_shells": {"Al 3p": {"electrons_per_atom": 0.7, "centre_eV": -3.73, "lower_mark_eV": -5.5, "upper_mark_eV": -1.5}, "Si 3p": {"electrons_per_atom": 0.9, "centre_eV": -4.88, "lower_mark_eV": -7.3, "upper_mark_eV": -2.3}, "O 2p": {"electrons_per_atom": 5.2, "centre_eV": -3.0, "lower_mark_eV": -6.7, "upper_mark_eV": -0.9}, "Cl 3p": {"electrons_per_atom": 5.8, "centre_eV": -0.3, "lower_mark_eV": -0.5, "upper_mark_eV": 0.0}}, "shares_within_0.3_eV_of_the_valence_band_top_percent": {"Cl 3p": 95, "O 2p": 3, "the rest": 1}, "shares_within_0.3_eV_of_the_conduction_band_bottom_percent": {"Al 3p": 3, "O 2p": 3, "Si 3p": 2, "the rest": 91}, "shares_of_the_highest_filled_state_percent": {"Cl 3p": 95, "O 2p": 4, "the rest": 1}, "shares_of_the_lowest_empty_state_percent": {"Al 3p": 2, "Si 3p": 1, "O 2p": 1, "the rest": 95}}, "structure": {"cell": {"a": 7.574, "b": 9.244, "c": 9.266, "alpha": 80.53, "beta": 66.37, "gamma": 66.41}, "sites": [["Na", "1a", 0, 0, 0], ["Na", "1a", 0.1006, 0.2483, 0.5796], ["Na", "1a", 0.3617, 0.5697, 0.7266], ["Na", "1a", 0.4737, 0.8365, 0.342], ["Al", "1a", 0.0949, 0.3347, 0.9073], ["Al", "1a", 0.5114, 0.1635, 0.2353], ["Al", "1a", 0.784, 0.478, 0.4008], ["Si", "1a", 0.1101, 0.1508, 0.2322], ["Si", "1a", 0.3532, 0.4884, 0.4091], ["Si", "1a", 0.3525, 0.659, 0.0843], ["Si", "1a", 0.5595, 0.1627, 0.7296], ["Si", "1a", 0.6486, 0.8376, 0.9123], ["Si", "1a", 0.6784, 0.338, 0.9102], ["Si", "1a", 0.8169, 0.9791, 0.4081], ["Si", "1a", 0.8917, 0.654, 0.591], ["Si", "1a", 0.9511, 0.6587, 0.0755], ["O", "1a", 0.0308, 0.0025, 0.2928], ["O", "1a", 0.0785, 0.5177, 0.9506], ["O", "1a", 0.0899, 0.2016, 0.063], ["O", "1a", 0.1196, 0.7266, 0.0813], ["O", "1a", 0.1373, 0.5586, 0.5602], ["O", "1a", 0.3242, 0.2591, 0.7459], ["O", "1a", 0.3446, 0.0833, 0.2264], ["O", "1a", 0.3489, 0.6121, 0.2603], ["O", "1a", 0.3719, 0.3216, 0.3652], ["O", "1a", 0.4429, 0.7992, 0.0249], ["O", "1a", 0.4923, 0.5118, 0.9636], ["O", "1a", 0.5301, 0.4879, 0.4621], ["O", "1a", 0.5804, 0.0166, 0.8535], ["O", "1a", 0.6451, 0.2832, 0.7675], ["O", "1a", 0.6623, 0.2147, 0.0534], ["O", "1a", 0.6749, 0.006, 0.3089], ["O", "1a", 0.7032, 0.0999, 0.5534], ["O", "1a", 0.7771, 0.7148, 0.77], ["O", "1a", 0.7941, 0.5419, 0.5629], ["O", "1a", 0.7934, 0.8122, 0.0126], ["O", "1a", 0.8138, 0.6133, 0.2453], ["O", "1a", 0.8753, 0.8006, 0.4709], ["O", "1a", 0.9036, 0.3479, 0.8411], ["O", "1a", 0.9723, 0.2918, 0.3582], ["Cl", "1a", 0.232, 0.9067, 0.6695]], "relaxed_in": "r²SCAN", "starting_structure": "a calculated one from the Materials Project"}, "ground_state": {"method": "r²SCAN", "program": "our DFT code", "energy_above_hull_meV_per_atom": 10, "magnetic_order": "none"}, "notes_on_the_results": {"notes": ["The rest of the states lies in shells that aren't named, such as most elements' outer s, or in no orbital, as between the atoms. At the conduction-band bottom it is so large that the named shells are a poor description. Most metals' empty p shells aren't projected on, so their neighbours' counts and shares take in part of that weight."]}, "run_times": {"this_property": ["Our DFT code, r²SCAN single point with density of states (41 atoms, 36 k-points, 441-point k-mesh for the density of states): 3.1 min on 16 vCPUs (AMD EPYC)."]}}